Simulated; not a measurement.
{"formula": "CaCrO4", "space_group": "Cmcm", "property": "Seebeck coefficient against doping and temperature", "of": {"carriers": "electrons"}, "method": {"name": "Boltzmann equation at a constant relaxation time, on HSE06's bands with spin–orbit coupling, as our own script fitted them to its levels and r²SCAN's", "program": "The DFT code and BoltzTraP2 26.3.1", "known_error": "In our only tests with gaps over 1 eV in r²SCAN, on three oxides and TiCoSb, whose gaps reach 2.2 eV, it fell short of all 14 measured coefficients, typically by a third."}, "notes": ["BoltzTraP2 interpolated the bands from 111 k-points that symmetry leaves distinct, and misses further points near the edges by about 1 meV.", "Each mass is that of one parabolic band with as many electrons and the same conductivity or Seebeck coefficient.", "The values without an axis are for grains of all orientations side by side.", "While one sign of carrier conducts, the coefficient depends on how the relaxation time changes with energy, and not on its length. The second set of values has scattering in proportion to the density of states, which in doped crystals missed measurements by more, nearly always falling short, and sometimes had the wrong sign.", "Doping only moves the Fermi level in the static crystal's bands, which is crude at 10²¹ per cm³. Phonon drag and polarons are left out, and whether the crystal can be so doped or so heated isn't calculated.", "The remaining notes are on the crystal's structure and ground state.", "In a chromate or an alkali metal's vanadate, the gap in r²SCAN can be too wide, as four were by 15 to 23% in our tests."], "caution": "Some of these results are doubtful; see the notes after them.", "values": {"net_doping_per_cm3": [1e+18, 1e+19, 1e+20, 1e+21], "seebeck_coefficient_microvolt_per_K": {"300 K": [-724, -526, -334, -176], "600 K": [-831, -633, -435, -242], "900 K": [-867, -668, -470, -272]}, "seebeck_coefficient_with_scattering_by_density_of_states_microvolt_per_K": {"300 K": [-616, -418, -224, -63], "600 K": [-741, -543, -346, -160], "900 K": [-808, -610, -412, -220]}, "seebeck_coefficient_by_axis_microvolt_per_K": {"a": {"300 K": [-698, -501, -308, -151], "600 K": [-809, -610, -413, -221], "900 K": [-850, -652, -453, -256]}, "b": {"300 K": [-741, -543, -350, -188], "600 K": [-849, -651, -453, -259], "900 K": [-879, -680, -482, -284]}, "c": {"300 K": [-776, -578, -385, -212], "600 K": [-853, -655, -456, -259], "900 K": [-881, -682, -484, -285]}}, "conductivity_over_relaxation_time_1e18_per_ohm_m_s": {"300 K": [0.0067, 0.067, 0.65, 5.5], "600 K": [0.0042, 0.042, 0.42, 3.9], "900 K": [0.0031, 0.031, 0.3, 2.9]}, "conductivity_over_relaxation_time_by_axis_1e18_per_ohm_m_s": {"a": {"300 K": [0.012, 0.12, 1.1, 8.5], "600 K": [0.006, 0.06, 0.6, 5.4], "900 K": [0.004, 0.04, 0.4, 3.7]}, "b": {"300 K": [0.0037, 0.037, 0.37, 3.3], "600 K": [0.0027, 0.027, 0.27, 2.6], "900 K": [0.0021, 0.021, 0.21, 2.1]}, "c": {"300 K": [0.0046, 0.046, 0.46, 4.8], "600 K": [0.0039, 0.039, 0.39, 3.8], "900 K": [0.0031, 0.031, 0.31, 3.0]}}, "fermi_level_above_the_conduction_band_bottom_eV": {"300 K": [-0.15, -0.09, -0.03, 0.05], "600 K": [-0.38, -0.26, -0.14, -0.01], "900 K": [-0.63, -0.45, -0.27, -0.08]}, "conductivity_mass_in_electron_masses": {"300 K": [4.2, 4.2, 4.3, 5.1], "600 K": [6.7, 6.7, 6.7, 7.2], "900 K": [9.2, 9.2, 9.3, 9.7]}, "seebeck_mass_in_electron_masses": {"300 K": [6.0, 6.0, 6.2, 7.8], "600 K": [6.8, 6.8, 6.8, 6.8], "900 K": [6.0, 6.0, 6.0, 5.9]}, "highest_power_factor_over_relaxation_time_1e10_W_per_m_K2_s": {"300 K": 17, "600 K": 23, "900 K": 22}, "doping_at_that_power_factor_per_cm3": {"300 K": 1e+21, "600 K": 1e+21, "900 K": 1e+21}, "seebeck_coefficient_at_that_power_factor_microvolt_per_K": {"300 K": -176, "600 K": -242, "900 K": -272}, "gap_of_these_bands_eV": 4.18}, "structure": {"cell": {"a": 5.674, "b": 8.735, "c": 7.357}, "sites": [["Ca", "4a", 0, 0, 0], ["Cr", "4c", 0, 0.3657, 0.25], ["O", "8f", 0, 0.2611, 0.0689], ["O", "8g", 0.2416, 0.474, 0.25]], "relaxed_in": "r²SCAN", "starting_structure": "a guess, made by putting other elements into another crystal's structure, and relaxing or resizing it with learned potentials"}, "ground_state": {"method": "r²SCAN", "program": "dft", "energy_above_hull_meV_per_atom": 41, "magnetic_order": "none"}, "notes_on_the_results": {"notes": ["The bands are r²SCAN's, corrected by a fit to HSE06's own levels at 46 k-points. Near the edges the fit misses a point that is left out of it by about 2 meV, on average.", "The bands have a gap of 4.18 eV, against a gap of 3.04 eV in r²SCAN with spin–orbit coupling.", "Within 0.3 eV of their bottom, the conduction bands have minima at Γ (one valley), at the zone-boundary point k = (0, 0, 0.5) (one valley, 0.07 eV higher), at Γ (one valley, 0.09 eV higher), at Γ (one valley, 0.11 eV higher) and further off at other points. Here k is in the reciprocal axes of the conventional cell. Valleys with a barrier of under 15 meV between them count as one.", "The highest power factor is sought among the dopings of 10¹⁷ to 10²¹ per cm³ that give the coefficient the carriers' own sign, and leave the Fermi level within 0.5 eV of the gap. At 300, 600 and 900 K it is still rising at one of those limits.", "The remaining notes are on the crystal's structure and ground state.", "The crystal lies 41 meV per atom above another structure of this formula, a measured one (COD 1010939) in space group I4_1/amd."]}, "run_times": {"this_property": ["r²SCAN+SOC single point with band energies, 4 runs (12 atoms, 48 k-points): from 12 s (bands at 10 k-points) to 23 s (bands at 70 k-points) on 16 vCPUs (Intel Xeon), summing to 63 s.", "Gaussian-process model of a hybrid's correction to the bands, 3 runs: 1 to 2 s each on 4 vCPUs (AMD EPYC), summing to 4 s.", "HSE06+SOC single point with band energies, 2 runs (12 atoms, 24 k-points, light settings): 1.8 min (bands at 20 k-points) and 1.9 min (bands at 16 k-points) on 16 vCPUs (Intel Xeon).", "BoltzTraP2, band interpolation and Boltzmann transport (12 atoms, 11 bands, 111 irreducible k-points): 4 s on 4 vCPUs (AMD EPYC).", "BoltzTraP2, band interpolation and search for valleys (12 atoms, 11 bands, 111 irreducible k-points): 2 s on 4 vCPUs (AMD EPYC).", "Together these used 77 vCPU-minutes."]}}